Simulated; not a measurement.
{"formula": "PdPt2Ag4", "space_group": "R-3m", "property": "orbital make-up of the electronic states", "method": {"name": "r²SCAN, with Löwdin's projections of the states", "program": "our DFT code", "known_error": "In our tests on 61 crystals, our DFT code and VASP agreed within 0.05 eV on a centre and 1 point on a share nine times in ten, but another choice of orbitals often changes a share by 10 to 60% of itself, and typically moves a centre by 0.1 eV, or by 0.3 for an early metal's d and 0.7 for a metal's p."}, "notes": ["Our DFT code projects the states on free atoms' orbitals, made orthogonal by Löwdin's method, and our own script averages over energy, so counts and shares are approximate.", "A shell's centre is the mean energy of the middle 80% of its filled states, over all its element's atoms, and its marks are the means around their 10% and 90% points. Its count includes its share of the bonds, so a formally empty shell has one too.", "Energies are from the Fermi level, and states are counted down to −12 eV. A shell may have gaps between its marks, so its centre is a mean and needn't be a level. Weight in a distant band can pull a mark far out, and the centre too.", "Densities of states are of both spins, and are converged to about 5%, except beside narrow peaks and in dips. Those at the Fermi level are averaged over about 0.1 eV, so beside a steep edge they take in its tail.", "The rest of the states lies in shells that aren't named, such as most elements' outer s, or in no orbital, as between the atoms. Most metals' empty p shells aren't projected on, so their neighbours' counts and shares take in part of that weight.", "These states are calculated without spin–orbit coupling, which would split Pt 5d."], "structure": {"cell": {"a": 2.78, "c": 51.975}, "sites": [["Pd", "3a", 0, 0, 0], ["Pt", "6c", 0, 0, 0.236], ["Ag", "6c", 0, 0, 0.1433], ["Ag", "6c", 0, 0, 0.2884]], "relaxed_in": "r²SCAN", "starting_structure": "a calculated one from the Alexandria database"}, "values": {"filled_shells": {"Pd 4d": {"electrons_per_atom": 9.4, "centre_eV": -2.28, "lower_mark_eV": -4.6, "upper_mark_eV": -0.8}, "Pt 5d": {"electrons_per_atom": 9.1, "centre_eV": -2.67, "lower_mark_eV": -5.2, "upper_mark_eV": -0.8}, "Ag 4d": {"electrons_per_atom": 9.9, "centre_eV": -4.59, "lower_mark_eV": -6.1, "upper_mark_eV": -2.8}}, "states_at_the_fermi_level_per_eV_per_atom": 0.4, "mean_states_per_eV_per_atom_in_ranges_from_the_fermi_level": {"−1.5 to 0 eV": 1.01, "−0.3 to 0 eV": 0.41, "0 to 0.3 eV": 0.36, "0 to 1.5 eV": 0.32}, "shares_at_the_fermi_level_percent": {"Pt 5d": 38, "Pd 4d": 24, "Ag 4d": 5, "the rest": 33}, "states_at_the_fermi_level_per_eV_per_atom_of_its_element": {"Pd 4d": 0.67, "Pt 5d": 0.53, "Ag 4d": 0.036}}, "ground_state": {"method": "r²SCAN", "program": "our DFT code", "energy_above_hull_meV_per_atom": 89, "magnetic_order": "none"}, "notes_on_the_results": {"notes": ["Within 1.5 eV of the Fermi level the density of states, per eV and atom and averaged over about 0.1 eV, is highest (2.09) at −1.05 eV. It stays above half of that from −2.08 to −0.83 eV, which reaches beyond those 1.5 eV. Within 1.5 eV of the Fermi level it is lowest (0.28) at the upper end of that range."]}, "run_times": {"this_property": ["Our DFT code, r²SCAN single point with density of states (7 atoms, 15×15×15 k-mesh, 27×27×27 k-mesh for the density of states): 2.4 min on 16 vCPUs (Intel Xeon)."]}}